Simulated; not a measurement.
{"film": "amorphous InGaZnO₄ of low density (5.24 g/cm³)", "defect": "an oxygen vacancy", "method": "Plane-wave PAW DFT in VASP 6.6.1, with the potentials In_d, Ga_d_GW, Zn, O and H, at 450 eV, in a periodic amorphous cell of about 72 metal atoms, made self-consistent at the one k-point (¼, ¼, ¼). Each run begins with a rough one in PBEsol, which in a charged cell gives a BRMIX warning, as it starts from neutral atoms. Every run is a single point at a structure that r²SCAN relaxed in our DFT code, in a cell that a learned potential had quenched. A defect's structure is a minimum from a search about one site. It needn't be the lowest there, nor its charge the stable one. The cell has one defect for about 100 O, and a uniform background cancels any charge. Its O are matched to the perfect film's by the least movement, which also names any vacant site, and a distance from the defect is from the nearest of that site and its H. r²SCAN and LAK are meta-GGAs, and HSE06 is a screened hybrid. A shift is a core electron's binding energy, as XPS sees it, less its element's mean in the perfect cell. An initial-state shift has no hole, and is that of the depth of r²SCAN's 1s level, for the metals too. A shift with the hole comes from the cost in total energy of taking an electron from one atom's O 1s, In 3d, Ga 2p or Zn 2p shell and out of the cell, while the valence electrons relax, without spin, and the atoms and the other core electrons are held. That cost less the 1s level's depth is set against its mean over eight O, or two atoms of that metal, drawn at random from the perfect cell, and the difference is added to the initial-state shift. A defect's cell is aligned with the perfect one on the levels of the half of the atoms that lie furthest from the defect. The atoms described are any hydroxyl's O, the nearest metal to any H on metal and, where electrons are trapped, the nearby metal or pair of metals whose spheres gain most s electrons in r²SCAN. Beside an H, those must also match the metals that hold the electrons in our DFT code. If that leaves no O or no metal, the most changed one is added, which is that within 4 Å whose 1s level the defect moves most, up or down. In, Ga and Zn count as bonded to O within 2.65, 2.35 and 2.5 Å, and to H within 2.45, 2.2 and 2.25, and H to O within 1.3.", "film's_making": "The film is modelled by 8 cubic, periodic and stoichiometric cells of 168 atoms, with no surface and no hydrogen of their own. A learned potential cooled each from a melt, at 10 K/ps from 1,900 to 700 K, in a swollen box that it then released, which left it less dense, with wider voids. r²SCAN relaxed the cells to zero pressure, though a cube keeps a shear stress of about 1 GPa, and aged them: it put a vacancy (neutral, and +2) or a proton at each O, or a hydride beside each metal atom, relaxed, undid that and relaxed again, and kept any form that was over 0.04 eV lower with no O–O or metal–metal bond. A wider search can still find lower ones. A sputtered or ALD film isn't made so, and its structure may differ.", "known_errors": "An initial-state shift can have the wrong sign beside a defect: in our first 450 or so defects, r²SCAN's hole added 0.4 to 1.0 eV at a hydroxyl, and took 0.3 to 1.0 eV from a metal with trapped electrons, 0.2 ± 0.1 from a hydride's metal and 0.1 ± 0.2 from an O beside a vacancy. Beside a charged defect that was alone, with no free carriers, the shifts would be roughly 0.2 eV higher for each positive charge and lower for each negative one, which can be 100% of them, and that isn't added. The few drawn atoms leave the zero of the shifts with a hole unsure by about 0.04 eV, or 8% of a shift of 0.5 eV. In five defects' cells, a cutoff of 600 eV or four k-points moved r²SCAN's shifts by at most 0.01 eV, or 2% of their mean size. Between gases, such shifts were within about 5% of those of PySCF with all electrons, though each metal had only two or three gases. No larger cell was tried, and no second code has repeated a film.", "lab_check": "Against hydroxyls' measured O 1s shifts in eight crystalline hydroxides and oxyhydroxides, r²SCAN's were 14% (0.16 eV) off on average, mostly too small, which passes our bar of 25%. LAK's and HSE06's were 12% off. In amorphous InGaZnO₄, ZnGa₂O₄ and ZnAl₂O₄, seven separations of O 1s from a metal's line, less the same in that metal's own oxide, were 92% (0.23 eV) off in r²SCAN, which misses that bar, though the sources themselves scatter by 0.1 to 0.3 eV. The shifts of metal–metal bonds in GaSe and InSe had the right sign and were 33% too small, but are too few for a test. No shift at a vacancy or a hydride was checked.", "series": "XPS shifts: oxygen vacancies in amorphous InGaZnO₄ of low density (5.24 g/cm³)", "cell": {"name": "cell 4, site 124", "atoms_with_no_defect": "In24 Ga24 Zn24 O96", "side_Å": 13.5, "film's_density_g/cm³": 5.24}, "charge": "0", "metals_about_the_vacant_site_in_the_perfect_film": "In2Zn2", "atoms_within_4_Å_of_the_defect_or_described_below,_by_their_numbers_in_this_cell,_xyz_in_Å": "the vacant site: 0.00 0.00 0.00; In 1: 0.97 -0.69 0.84; Zn 51: 0.49 2.09 0.79; In 0: -2.10 0.00 1.03; O 77: -1.28 1.96 1.63; O 132: -0.53 -1.17 2.58; O 166: 0.73 -2.81 0.71; O 131: -2.16 -2.14 0.64; O 97: 2.15 2.32 -0.32; Zn 52: 0.24 -1.38 -3.03; O 157: -3.29 0.42 -0.65; O 78: 3.03 -0.68 1.36; Ga 40: -0.81 -2.83 1.70; O 136: 1.34 0.13 -3.15; O 162: -1.71 -1.28 -2.78; In 2: 2.73 1.31 -2.06; Ga 24: -2.77 0.16 -2.39; O 134: 1.87 2.21 2.31; O 83: 2.90 -1.93 -1.40; O 161: -0.06 3.96 0.08; In 6: 3.54 1.40 1.13", "atoms": [{"line": "O 1s of atom 78", "is": "the most changed O within 4 Å", "neighbours_(and_how_many_O_each_metal_has)": "Ga at 1.89 Å (4 O), In at 2.12 Å (3 O), In at 2.15 Å (5 O)", "from_the_defect_Å": 3.39, "in_the_perfect_film": "Ga at 1.93 Å (4 O), In at 2.10 Å (5 O), Zn at 2.23 Å (4 O), In at 2.28 Å (5 O)", "moved_from_there_Å": 0.46, "initial-state_shift_in_r²SCAN_eV": 0.11, "of_which_the_change_from_the_perfect_film_eV": -0.39, "shift_with_the_hole_eV": {"r²SCAN": -0.21, "LAK": -0.2, "HSE06": -0.21}}, {"line": "In 3d of atom 1", "is": "a metal with a share of the trapped electrons", "neighbours": "O at 2.12, 2.14 and 2.34 Å; nearest metal Zn at 2.82 Å", "from_the_defect_Å": 1.46, "in_the_perfect_film": "O at 2.10, 2.11, 2.14, 2.18 and 2.23 Å; nearest metal Ga at 2.89 Å", "moved_from_there_Å": 0.82, "s_electrons_gained_in_r²SCAN": 0.23, "initial-state_shift_in_r²SCAN_eV": 0.64, "of_which_the_change_from_the_perfect_film_eV": 0.12, "shift_with_the_hole_eV": {"r²SCAN": 0.04, "LAK": 0.09, "HSE06": 0.03}}], "other_atoms_within_4_Å": {"columns": "the atom (and its neighbours), its distance from the defect in Å, its initial-state shift in r²SCAN, and the change in that from the perfect film, in eV", "rows": ["Zn 51 (4 O, was 5 O) 2.29 0.61 0.57", "In 0 (5 O, was 6 O) 2.34 0.49 0.38", "O 77 (In3Zn) 2.85 0.33 0.33", "O 132 (In2Ga2) 2.88 0.49 -0.07", "O 166 (In2Ga) 2.99 0.12 0.09", "O 131 (In2Ga) 3.11 0.38 0.10", "O 97 (In2Zn2) 3.19 0.31 -0.02", "Zn 52 (4 O) 3.34 0.19 0.54", "O 157 (InGaZn) 3.38 0.29 0.20", "Ga 40 (4 O) 3.40 0.40 0.04", "O 136 (InZn3) 3.43 -0.08 -0.05", "O 162 (GaZn3) 3.51 0.12 0.10", "In 2 (5 O) 3.66 -0.17 -0.02", "Ga 24 (4 O) 3.66 0.16 0.19", "O 134 (In2GaZn) 3.71 0.21 -0.30", "O 83 (InGaZn) 3.76 0.18 0.15", "O 161 (In2Zn2) 3.96 0.48 -0.01", "In 6 (5 O) 3.97 0.00 -0.35"]}, "initial-state_shifts_in_r²SCAN_of_the_cell's_95_O": {"mean_change_from_the_perfect_film_of_the_12_within_4_Å_eV": 0.01, "greatest_eV": {"here": 1.07, "at_the_same_sites_in_the_perfect_film": 0.77}, "number_over_+0.8_eV": {"here": 3, "at_the_same_sites_in_the_perfect_film": 0}}, "mean_seconds_for_one_hole_on_16_vCPUs,_with_the_last_two_starting_from_r²SCAN's_orbitals": {"the start in PBEsol": 277, "r²SCAN": 394, "LAK": 441, "HSE06": 2449}, "run_times": ["r²SCAN ground state, with core levels and field gradients, in VASP, 2 runs (167 to 168 atoms): 655 to 915 s each on 16 vCPUs (AMD EPYC, Intel Xeon).", "single points with a core hole in r²SCAN, then LAK, then HSE06, in VASP, 2 runs (167 atoms): 3,048 to 4,077 s each on 16 vCPUs (Intel Xeon).", "LAK ground state, with core levels and field gradients, in VASP (167 atoms): 953 s on 16 vCPUs (AMD EPYC).", "HSE06 ground state, with core levels and field gradients, in VASP (167 atoms): 3,053 s on 16 vCPUs (AMD EPYC)."]}